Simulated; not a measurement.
{"formula": "Lu2Mo3O12", "space_group": "Pbcn", "property": "point defect", "of": {"defect": "Mo on Lu's site"}, "method": {"name": "r²SCAN supercell at one k-point, searched from several starting structures in PBEsol, corrected for its size, and set against HSE06's band edges", "program": "VASP 6.6.1, with our DFT code for the band edges and the permittivity, and pydefect 0.10.1 for the correction"}, "notes": ["Charges from +3 to −3 were calculated, in a supercell of 68 atoms whose images lie 9.9 Å apart. There, at one mean-value k-point, away from Γ, VASP relaxed 27 defect structures with PBEsol, and then, with r²SCAN, the best at each charge that the defect held. A relaxation stops, often at its first step in the second functional, once it is predicted to gain under 4 meV more in the first or 8 meV in the second, and that gain is counted. One that runs out of steps may have up to 50 meV left. The size correction (after Kumagai and Oba) uses a static permittivity of 6.7 to 7.3 by axis.", "Where Mo has a partly filled d or f shell, its levels are less sure, since r²SCAN misplaces such a shell.", "The remaining notes are on the crystal's structure and ground state.", "In a wide-gap oxide of Ti, V, Nb, Ta, Mo or W, the gap in r²SCAN is typically 0 to 15% below the measured edge of absorption, by our tests."], "caution": "Some of these results are doubtful; see the notes after them.", "structure": {"cell": {"a": 13.753, "b": 9.877, "c": 9.982}, "sites": [["Lu", "8d", 0.1183, 0.2492, 0.0338], ["Mo", "4c", 0, 0.974, 0.25], ["Mo", "8d", 0.1439, 0.3939, 0.383], ["O", "8d", 0.0312, 0.3221, 0.4268], ["O", "8d", 0.0602, 0.1286, 0.8682], ["O", "8d", 0.0858, 0.0778, 0.1684], ["O", "8d", 0.1399, 0.4298, 0.9102], ["O", "8d", 0.1668, 0.3616, 0.2122], ["O", "8d", 0.2364, 0.3216, 0.4826]], "relaxed_in": "r²SCAN", "starting_structure": "a calculated one from the Materials Project"}, "values": {"host_band_gap_eV": 5.49, "stable_charges": null, "transition_levels": [{"charges": "+3/+2", "above_valence_band_eV": null, "below_conduction_band_eV": null}, {"charges": "+2/+1", "above_valence_band_eV": 2.43, "below_conduction_band_eV": 3.06}, {"charges": "+1/0", "above_valence_band_eV": 3.21, "below_conduction_band_eV": 2.27}], "formation_energy_with_fermi_level_at_valence_band_top_eV": {"+3": null, "+2": -4.94, "+1": -2.52, "0": 0.7}, "formation_energy_with_fermi_level_in_mid_gap_eV": 0.23, "growth_for_these_energies": {"favours_the_defect": "most", "chemical_potentials_from_elements_at_0_K_eV": {"Mo": -2.08, "Lu": -7.11}, "in_equilibrium_with": ["solid Mo₄O₁₁ from OQMD", "solid MoO₂ from the Materials Project"]}, "opposite_growth": {"chemical_potentials_from_elements_at_0_K_eV": {"Mo": -5.45, "Lu": -8.21}, "in_equilibrium_with": ["O₂ gas at 1000 K and 1 bar", "solid Lu₂MoO₆ from the Materials Project"], "adds_to_formation_energy_eV": 2.27}, "unpaired_electrons": {"+3": 0, "+2": 1, "+1": 2, "0": 3}, "capture_of_a_carrier": {"charge_before": 2, "captures": "electron", "zero_phonon_line_eV": 3.06, "relaxation_energy_eV": 0.68, "mean_phonon_energy_meV": 98, "huang_rhys_factor": 6.9, "classical_barrier_to_nonradiative_capture_eV": 2.08, "emission_peak_if_radiative_eV": 2.38, "emission_width_at_300_K_eV": 0.62}}, "ground_state": {"method": "r²SCAN", "program": "our DFT code", "energy_above_hull_meV_per_atom": 0, "magnetic_order": "none"}, "notes_on_the_results": {"notes": ["Aligned by the mean electrostatic potential, HSE06's valence-band top lies 0.72 eV below r²SCAN's, and its conduction-band bottom 0.37 eV above r²SCAN's, whose gap is 4.39 eV with the supercell's settings. Unless it is said below, a deep level stays put while those edges move, so its depth changes by that edge's shift.", "At a charge of +3, it has 6 O at 1.86 to 1.95 Å, where Lu had 6 O at 2.18 to 2.21 Å. At a charge of +2, with one unpaired electron and 75% of the atoms' spin on one Mo, it has 6 O at 1.87 to 1.99 Å, where Lu had 6 O at 2.18 to 2.21 Å. At a charge of +1, with two unpaired electrons and 79% of the atoms' spin on one Mo, it has 6 O at 1.96 to 2.06 Å, where Lu had 6 O at 2.18 to 2.21 Å. At a charge of 0, with three unpaired electrons and 74% of the atoms' spin on one Mo, it has 6 O at 2.05 Å, where Lu had 6 O at 2.18 to 2.21 Å. At a charge of −1, with two unpaired electrons and 77% of the atoms' spin on one Mo, it has 6 O at 2.03 to 2.06 Å, where Lu had 6 O at 2.18 to 2.21 Å.", "At a charge of +2 the defect can capture an electron from the conduction-band bottom, which frees 3.06 eV. The atoms then move, by 1.6 amu^½ Å in mass-weighted distance, and give 0.68 eV to phonons, so the emission peaks at 2.38 eV. Of that relaxation, 0.31 eV is the correction for the cell's size, mostly for the ions' polarisation beyond it. The motion and its forces are only those within the cell. By the forces that set off that motion, the phonons' mean energy is 98 meV, and so the Huang–Rhys factor is 6.9. That makes the band 0.61 eV wide at half its height in the cold, and 0.62 eV at 300 K. The two states' parabolas cross 2.1 eV up, which is the classical barrier to capture without light. Any error in HSE06's gap passes into these energies. Stiff modes rule the phonons' mean energy, so the Huang–Rhys factor is a lower bound. This isn't the light of a transition within Mo's own d or f shells, which wasn't calculated. The electron is taken from its band's edge, though by this method it first traps itself in this crystal, by 0.71 eV, which would lower the zero-phonon line by as much. In our tests in GaN, this method's emission peaks were 0.15 to 0.9 eV too low.", "At a charge of −1, but for the move of the conduction-band bottom to HSE06's, electrons are bound hardly more deeply than in the perfect crystal, if at all, and may lie on the host. So that charge isn't counted. A separate search, for the crystal's doping limits, found this defect lower, with a formation energy at the valence-band top of −6.74 eV at a charge of +3. So which charges are stable isn't settled, nor is any level or energy that this undercuts. Whether a charge more negative than 0 is stable isn't known, since that turns on an energy that this method can't give.", "These numbers aren't settled, and are only for information. The charges that came out stable are +3, +2, +1, 0 and −1. With the Fermi level at the valence-band top, the formation energy came out at −6.50 eV at a charge of +3, 5.89 eV at −1, 11.51 eV at −2 and 17.66 eV at −3. Counted from the valence-band top, the runs put the level (+3/+2) at 1.56 eV and the level (0/−1) at 5.19 eV.", "O₂ is taken as no richer than at 1000 K and 1 bar, and all else is at 0 K. With the Fermi level less than 2.52 eV above the valence-band top its energy is below zero, so it would form until it had pushed the Fermi level back.", "The size correction reaches 2.2 eV, so the energy at a charge of +3 is less sure. Each charge's spin was chosen at a k-point that splits degenerate levels, and in PBEsol unless another came close there, so a higher one may be the true one. Only the nearest neighbours are listed, so longer bonds may be left out. In such a compound of Mo, HSE06's gap may be too wide as well as too narrow, and the levels' depths err with it. The edges' error also passes into the formation energies of charged states, and of those with a shallow or localised carrier."], "on_the_method": {"known_error": "This sort of defect wasn't checked systematically, but donors' levels deeper than 0.1 eV were 0.4 eV from measured ones on average, and anion vacancies' 0.6 eV; formation energies were 0.5 eV off for Schottky and Frenkel pairs, nearly all in halides, and a like calculation of neutral oxygen vacancies was 0.8 eV off."}}, "run_times": {"this_property": ["Our DFT code, r²SCAN single point (68 atoms, 8 k-points): 43 s on 4 vCPUs (Intel Xeon 6975P-C).", "Our DFT code, HSE06 single point with band energies (68 atoms, 4 k-points, bands at 4 k-points): 17 min on 32 vCPUs (AMD EPYC).", "Our DFT code, r²SCAN single point with band energies (68 atoms, 3×3×3 k-mesh, bands at 4 k-points): 2.1 min on 4 vCPUs (Intel Xeon Platinum 8259CL).", "Our DFT code, r²SCAN DFPT Γ-point phonons, permittivity and Born charges with their ground state (68 atoms, 8 k-points, further k-points of its own for the field's response): 8.0 min on 16 vCPUs (AMD EPYC).", "pydefect, finite-size charge corrections, 32 runs: 2 to 4 s each on 4 vCPUs, summing to 77 s.", "Its runs, timed or not, include those on the perfect crystal, and any on an element, but not those behind its hull of competing phases."]}}